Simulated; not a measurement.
{"material": "amorphous In₈₀Zr₁₂Hf₈ oxide", "nominal_atomic_percent": {"Hf": 3.08, "In": 30.77, "O": 61.54, "Zr": 4.62}, "how_its_cells_were_made": "The learned potential PET-MAD-S 1.6 cooled 6 melts of about 98 atoms (starting temperature 3100 to 3600 K) at 72 to 210 K/ps, with its pressure corrected to DFT's, to 45% of their starting temperature, and then to 300 K in a few ps. VASP, in r²SCAN+rVV10 without spin, then relaxed each glass's atoms and volume at 0 K. Springs kept the hot anions from pairing. So fast a quench leaves more disorder than a real glass has, and the composition may really crystallise or unmix.", "cell": "Number 3 of 6. One cell's values scatter about the glass's.", "atoms_in_the_cell": {"Hf": 3, "In": 30, "O": 61, "Zr": 5}, "structure": {"method": "A learned potential's quench, last relaxed in r²SCAN+rVV10 by our DFT code.", "cubic_cell_side_angstrom": 10.963, "positions_angstrom": {"Hf": [[9.65, 3.02, 5.51], [4.11, 3.55, 8.97], [9.25, 0.69, 8.45]], "In": [[8.35, 5.43, 3.29], [1.48, 6.98, 2.52], [3.58, 2.18, 2.89], [5.39, 8.2, 0.92], [1.85, 4.75, 10.92], [5.93, 0.45, 0.2], [5.78, 4.88, 0.51], [2.63, 3.85, 5.45], [9.21, 8.06, 8.22], [0.41, 3.53, 2.72], [0.39, 0.17, 3.46], [3.27, 8.7, 4.67], [3.07, 10.33, 1.45], [8.67, 10.23, 0.56], [2.89, 0.93, 6.47], [0.65, 9.48, 6.47], [6.92, 2.43, 2.77], [0.86, 1.47, 10.5], [3.2, 9.83, 9.03], [9.52, 8.43, 3.48], [0.52, 9.15, 10.71], [10.8, 6.17, 5.61], [5.77, 9.63, 7.25], [6.2, 3.87, 5.81], [6.0, 10.16, 3.43], [8.72, 6.44, 0.01], [8.42, 10.93, 5.35], [6.32, 1.51, 8.32], [6.94, 7.41, 5.41], [8.85, 2.92, 0.21]], "O": [[2.01, 10.75, 10.6], [10.27, 1.96, 3.74], [4.9, 0.79, 2.07], [0.41, 7.61, 4.13], [4.65, 8.19, 8.43], [4.47, 0.15, 7.8], [7.65, 4.3, 1.43], [4.57, 6.4, 1.49], [2.07, 3.01, 9.78], [0.72, 2.94, 5.94], [5.17, 3.64, 2.49], [7.69, 9.18, 4.31], [6.34, 6.26, 3.75], [7.19, 8.15, 7.39], [1.65, 5.42, 6.48], [7.49, 10.8, 9.77], [2.5, 8.25, 6.53], [3.7, 2.01, 4.95], [8.2, 6.39, 8.85], [10.71, 2.15, 8.74], [2.42, 3.93, 3.25], [9.65, 1.25, 6.46], [8.86, 6.79, 4.91], [5.08, 1.96, 9.98], [7.74, 1.39, 1.15], [3.05, 6.78, 3.84], [1.71, 8.67, 1.4], [6.73, 5.64, 6.87], [10.22, 0.07, 10.29], [10.83, 2.73, 0.88], [9.37, 4.61, 10.11], [9.57, 8.33, 10.4], [4.27, 9.14, 2.75], [8.1, 2.4, 9.21], [0.73, 5.39, 1.49], [5.27, 9.0, 5.31], [1.93, 1.0, 2.22], [10.25, 9.99, 4.87], [10.13, 9.94, 2.06], [4.48, 4.78, 5.21], [6.52, 6.91, 10.68], [7.91, 3.1, 6.74], [9.86, 9.91, 7.72], [3.88, 4.37, 10.87], [4.04, 5.6, 8.33], [5.25, 2.94, 7.38], [2.02, 10.44, 4.83], [6.91, 0.9, 4.19], [9.97, 4.54, 7.07], [7.75, 3.64, 4.27], [8.97, 6.93, 2.0], [10.28, 4.65, 4.11], [1.72, 10.8, 7.74], [2.74, 2.98, 7.46], [1.24, 5.43, 9.06], [7.35, 0.12, 7.17], [4.49, 9.8, 10.84], [6.26, 4.57, 9.38], [10.96, 7.52, 7.2], [1.87, 8.2, 9.37], [6.83, 9.65, 1.47]], "Zr": [[0.82, 3.68, 7.95], [5.96, 6.58, 8.57], [4.52, 5.51, 3.34], [8.23, 4.38, 8.32], [2.36, 6.81, 7.93]]}}, "density": {"method": "The volume that VASP's r²SCAN+rVV10 gave after the learned potential's quench.", "known_error": "It was 4% from the measured density (root mean square) in 45 oxide glasses and dense films.", "g_per_cm3": 6.82}, "thermal_conductivity": {"method": "Calculated by the harmonic theory of Allen and Feldman, in r²SCAN+rVV10 without spin, by our plane-wave PAW DFT code. That relaxed the cell's atoms again at its volume, to 0.003 eV/Å, and found its force constants by perturbation theory, at 500 eV and Γ. They were interpolated to 4×4×4 wavevectors, with the long-ranged forces of the Born charges. A mode's diffusivity sums its couplings to the others by the heat flux, and we gave that sum's delta function a Gaussian's standard deviation of 1 meV, which is four spacings of the lower half of the modes. The modes have Bose–Einstein statistics, and the structure is frozen at every temperature. Anharmonicity, the long free paths of sound waves, any electrons' heat and a film's interfaces are left out.", "known_error": "It usually reads low, and it failed its check on films. For about 55 bulk oxide glasses at room temperature, it gave a median 0.8 of the measured value, and 0.65 to 1.1 for eight in ten. About a quarter of those were measured as diffusivities, which we multiplied by our own heat capacities. For 19 oxide and nitride films the median was 0.8 too, but that range was 0.5 to 1.6, and it predicted the changes between one laboratory's films no better than assuming none. In–Zn and In–Ga–Zn oxides read 0.45 to 0.75, and no oxide of Hf or Zr could be checked. Other temperatures are nearly unchecked, and the cold values can be much lower still, as Si₃N₄'s was at 100 K.", "at_300_k_w_per_m_k": 0.81, "along_x_y_and_z_at_300_k_w_per_m_k": [0.809, 0.817, 0.805], "by_temperature_w_per_m_k": {"100 K": 0.442, "150 K": 0.586, "200 K": 0.689, "250 K": 0.761, "300 K": 0.81, "400 K": 0.87, "500 K": 0.902, "600 K": 0.921}}, "dielectric_response": {"method": "Perturbation theory in r²SCAN+rVV10 by our DFT code, on a shifted 2×2×2 mesh, with the ions' part from the harmonic modes at Γ. One soft mode can dominate that part in a cell.", "known_error": "These weren't themselves checked against measurements. In 356 oxide cells both constants were a median 2% above those of a method in VASP, whose static constant erred by about 25% against measured oxides. That one was 1.6 to 1.8 times too high for five of nine films with much La or Zr, and only 0.4 to 0.6 of the four highest measured constants, those of Nb₂O₅, SrTa₂O₆, LaLuO₃ and a bismuth borate.", "electronic_dielectric_constant": 4.43, "static_dielectric_constant": 17.3, "mean_born_charges_e": {"Hf": 5.06, "In": 3.26, "O": -2.25, "Zr": 4.89}}, "notes_on_the_results": {"remarks": ["1 of the 6 melts showed Bragg peaks at first, and ended amorphous only when cooled again, faster."]}, "run_times": ["r²SCAN+rVV10 relaxation, perturbation theory with a field and Allen–Feldman sums in our DFT code (99 atoms): 665 s on 16 vCPUs (AMD EPYC)."]}